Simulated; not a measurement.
{"formula": "KCoCrF6", "space_group": "P-1", "property": "effective masses", "method": {"name": "r²SCAN+U without spin–orbit coupling or phonons, as the bare bands' conductivity masses, averaged over each edge's carriers at 300 K", "program": "The DFT code and BoltzTraP2 26.3.1"}, "notes": ["A carrier's mass is the harmonic mean over directions.", "The distance to the next band is the least at one k-point, among the states within 0.1 eV of the edge.", "A density-of-states mass is that of one band with both spins which would hold as many carriers.", "The moments are held in their order, which a real crystal may have lost at 300 K. Another order, even of nearly the same energy, can halve or double a heavy mass.", "Values are capped at 50 mₑ. A heavier mass is only rough, and the interpolation's noise can make it far too light.", "These masses can depend strongly on the U, and with the same U two codes differed by a quarter in one of our tests. Real carriers in such a crystal may hop as small polarons, which are left out.", "The remaining notes are on the crystal's structure and ground state.", "The crystal's structure is within 0.1 Å of space group C2/m.", "In our tests on five chlorides and bromides, the gap in r²SCAN with a U was up to 1.5 eV too narrow. We have tested no fluoride, whose gap may be several eV too narrow.", "r²SCAN+U can choose the wrong magnetic order, or give one to a crystal that really has none.", "With a U, an order of the d orbitals can distort a crystal far more than it really does."], "caution": "Some of these results are doubtful; see the notes after them.", "values": {"electron_mass_mₑ": 2.6, "electron_masses_by_direction_mₑ": {"along [01−1]": 0.89, "at 6° from [011]": "over 50", "at 6° from the normal to the bc plane": "over 50"}, "electron_density_of_states_mass_mₑ": 7.8, "effective_density_of_conduction_states_at_300_K_per_cm3": 5.4e+20, "conduction_bottom_at": "Γ", "distance_to_the_next_conduction_band_of_its_spin_eV": 0.46, "distance_to_the_conduction_bottom_of_the_other_spin_eV": 0.0, "hole_mass_mₑ": 25, "hole_masses_by_direction_mₑ": {"at 3° from a": 9.7, "at 26° from [1−1−1]": "over 50", "at 9° from the normal to the ac plane": "over 50"}, "hole_density_of_states_mass_mₑ": 18, "effective_density_of_valence_states_at_300_K_per_cm3": 1.9e+21, "valence_top_at": "Γ", "distance_to_the_next_valence_band_of_its_spin_eV": 0.14, "distance_to_the_valence_top_of_the_other_spin_eV": 0.01}, "structure": {"cell": {"a": 7.246, "b": 7.272, "c": 7.272, "alpha": 60.24, "beta": 60.87, "gamma": 60.93}, "sites": [["K", "2i", 0.3488, 0.3305, 0.3335], ["Co", "1a", 0, 0, 0], ["Co", "1d", 0.5, 0, 0], ["Cr", "1b", 0, 0, 0.5], ["Cr", "1c", 0, 0.5, 0], ["F", "2i", 0.0503, 0.096, 0.6664], ["F", "2i", 0.0539, 0.6654, 0.0942], ["F", "2i", 0.0731, 0.6921, 0.692], ["F", "2i", 0.3082, 0.3304, 0.9456], ["F", "2i", 0.3087, 0.9472, 0.3317], ["F", "2i", 0.3264, 0.9229, 0.9188]], "relaxed_in": "r²SCAN+U (U = 2.3 eV on Co and 1 eV on Cr)", "starting_structure": "a calculated one from the Alexandria database"}, "ground_state": {"method": "r²SCAN+U", "program": "dft", "energy_above_hull_meV_per_atom": 24, "magnetic_order": "ferrimagnetic", "kind_of_order_is_decided_in_this_method": false}, "notes_on_the_results": {"notes": ["Electrons, whose edge lies at Γ: 0.89 mₑ along [01−1], 58 at 6° from [011] and 150 at 6° from the normal to the bc plane, with a harmonic mean of 2.62. Their density-of-states mass, that of one band with both spins which would hold as many carriers as all their valleys do, is 7.75 mₑ. At the edge's own wavevector, the next band of its spin lies 0.59 eV higher. Among the states within 0.1 eV of the edge, that vertical distance falls to about 0.46 eV. The other spin's edge lies at about the same level.", "Holes, whose edge lies at Γ: 9.71 mₑ at 3° from a, 69 at 26° from [1−1−1] and 220 at 9° from the normal to the ac plane, with a harmonic mean of 24.6. Their density-of-states mass, that of one band with both spins which would hold as many carriers as all their valleys do, is 17.8 mₑ. At the edge's own wavevector, the next band of its spin lies 0.28 eV lower. Among the states within 0.1 eV of the edge, that vertical distance falls to about 0.14 eV. The other spin's edge lies about 0.01 eV lower.", "The remaining notes are on the crystal's structure and ground state.", "The crystal's relaxation moved far from the starting structure.", "The crystal's relaxation began in space group Imma with 18 atoms in the primitive cell, and didn't keep that symmetry.", "The magnetic order is undecided, since the lowest states are too close to rank with confidence. Its opposed Co and Cr moments are equal, as in an antiferromagnet, and it counts as ferrimagnetic only because no symmetry relates their sites.", "In rougher runs, whose k-points may differ, another magnetic order lies only 0.5 meV per Co or Cr atom above the one that is given, and has a gap in r²SCAN+U that is about 0.4 eV narrower."], "on_the_method": {"known_error": "We have no test on magnets or on bands as narrow as its holes', whose masses depend strongly on the functional and the U, and whose real carriers often hop as small polarons."}}, "run_times": {"this_property": ["r²SCAN+U single point with band energies, 6 runs (18 atoms, 144 k-points, spin-polarised): from 43 s (bands at 1 k-point) to 80 s (bands at 320 k-points) on 16 vCPUs (Intel Xeon), summing to 6.3 min.", "BoltzTraP2, band interpolation and Boltzmann transport (18 atoms, 6 bands, 639 irreducible k-points): 10 s on 4 vCPUs (AMD EPYC).", "Together these used 1.7 vCPU-hours."]}}